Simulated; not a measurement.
{"formula": "CaFe2PN", "space_group": "Cmcm", "property": "electric field gradients and quadrupole couplings", "method": {"name": "r²SCAN", "program": "dft", "known_error": "In our tests on 74 crystals, none a known magnet or with a U, 83 quadrupole couplings lay typically 10% from the measured ones, but small ones can be far off, and in four salts with nearly degenerate d orbitals Fe's Mössbauer splittings were mostly 1.6 to 3 times too large."}, "notes": ["The gradients are for atoms at rest. Vzz is the tensor's principal value of largest size. A coupling is the size of eQVzz/h, for the isotope's tabulated quadrupole moment Q (Stone, IAEA, INDC(NDS)-0833, 2021).", "The gradients are those of the magnetic state, whose order, uneven filling of the orbitals or slight distortion can give a site a gradient or an asymmetry that the structure's symmetry forbids. Where it makes a site's atoms differ, the largest is given. An NQR line leaves out the hyperfine field of that order, which would split it.", "The remaining notes are on the crystal's structure and ground state.", "r²SCAN can give a metal moments that are too large, or that the real one lacks, and can choose the wrong order.", "r²SCAN puts the magnetic metals Cr, Fe and Co too low in energy beside many of their compounds, so this crystal's energy above the hull may be too high."], "caution": "Some of these results are doubtful; see the notes after them.", "structure": {"cell": {"a": 3.543, "b": 10.793, "c": 6.945}, "sites": [["Ca", "4c", 0, 0.4623, 0.25], ["Fe", "8f", 0, 0.166, 0.051], ["P", "4c", 0, 0.7346, 0.25], ["N", "4a", 0, 0, 0]], "relaxed_in": "r²SCAN", "starting_structure": "a calculated one from the Alexandria database"}, "values": {"sites": {"Ca": {"Vzz_1e21_V_per_m2": 2.69, "asymmetry": 0.21, "isotope": "43Ca", "quadrupole_coupling_size_MHz": 2.65, "highest_NQR_line_MHz": 0.565}, "Fe": {"Vzz_1e21_V_per_m2": -2.25, "asymmetry": 0.69}, "P": {"Vzz_1e21_V_per_m2": 1.08, "asymmetry": 0.77}, "N": {"Vzz_1e21_V_per_m2": -1.02, "asymmetry": 0.27, "Vzz_axis": "at 15° to its shortest bond (to Fe)", "isotope": "14N", "quadrupole_coupling_size_MHz": 0.506, "highest_NQR_line_MHz": 0.414}}}, "ground_state": {"method": "r²SCAN", "program": "dft", "energy_above_hull_meV_per_atom": 5, "magnetic_order": "antiferromagnetic"}, "notes_on_the_results": {"notes": ["By Löwdin's projections, N's p orbital along the axis of Vzz holds 1.45 electrons, and the two across it 1.43 each on average. These counts move charge from anions to cations, so they compare only between sites with like neighbours, and to about 0.03 electron. In our tests an imbalance of under 0.2 electron followed the gradient poorly.", "At Ca, Fe and P, a coarser mesh of k-points may change the gradient by up to a quarter, or by 0.04 × 10²¹ V/m² where it is small.", "The remaining notes are on the crystal's structure and ground state.", "The ground state's bands, in r²SCAN, touch or overlap only slightly, and that functional can close a real gap."]}, "run_times": {"this_property": ["r²SCAN single point with electric field gradients, 2 runs (20 atoms, spin-polarised): 56 s (336 k-points) and 1.9 min (720 k-points) on 16 vCPUs (AMD EPYC).", "r²SCAN single point (20 atoms, 336 k-points, spin-polarised): 75 s on 16 vCPUs (AMD EPYC).", "Together these used 65 vCPU-minutes."]}}